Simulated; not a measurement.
{"formula": "HgGaAlS4", "space_group": "I-4", "property": "electric field gradients and quadrupole couplings", "method": {"name": "r²SCAN", "program": "dft", "known_error": "These runs use's own PAW data, which differ from the ground state's."}, "notes": ["The gradients are for atoms at rest. Vzz is the tensor's principal value of largest size. A coupling is the size of eQVzz/h, for the isotope's tabulated quadrupole moment Q (Stone, IAEA, INDC(NDS)-0833, 2021).", "Spin–orbit coupling is left out, which can move the gradients at and beside Hg. In our tests it moved some heavy elements' by next to nothing, and Bi's in Bi₂Se₃ by over half.", "We haven't compared a gradient at Hg with measurement, so the known error doesn't cover it.", "The remaining notes are on the crystal's structure and ground state.", "The gap in r²SCAN is typically 20 to 30% too narrow, by our tests."], "values": {"sites": {"Hg": {"Vzz_1e21_V_per_m2": 9.41, "asymmetry": 0.0, "Vzz_axis": "along c", "isotope": "201Hg", "quadrupole_coupling_size_MHz": 88.0, "highest_NQR_line_MHz": 44.0}, "Ga": {"Vzz_1e21_V_per_m2": 0.94, "asymmetry": 0.0, "isotope": "69Ga", "quadrupole_coupling_size_MHz": 3.87, "highest_NQR_line_MHz": 1.94}, "Al": {"Vzz_1e21_V_per_m2": -0.44, "asymmetry": 0.0, "isotope": "27Al", "quadrupole_coupling_size_MHz": 1.57, "highest_NQR_line_MHz": 0.471}, "S": {"Vzz_1e21_V_per_m2": -8.8, "asymmetry": 0.34, "isotope": "33S", "quadrupole_coupling_size_MHz": 14.8, "highest_NQR_line_MHz": 7.53}}}, "structure": {"cell": {"a": 5.582, "c": 10.266}, "sites": [["Hg", "2a", 0, 0, 0], ["Ga", "2c", 0, 0.5, 0.25], ["Al", "2b", 0, 0, 0.5], ["S", "8g", 0.2234, 0.2305, 0.3653]], "relaxed_in": "r²SCAN", "starting_structure": "a calculated one, made by putting other elements into a structure from the Materials Project or the Crystallography Open Database and relaxing it with the learned potential PET-OMat"}, "ground_state": {"method": "r²SCAN", "program": "dft", "energy_above_hull_meV_per_atom": 2, "magnetic_order": "none"}, "run_times": {"this_property": ["r²SCAN single point with electric field gradients (7 atoms, 245 k-points): 11 s on 4 vCPUs (Intel Xeon)."]}}